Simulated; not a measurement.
{"material": "amorphous SiO₂/largely crystalline HfO₂ with an oxide layer of Yb", "family": "dipole layers between amorphous silica and largely crystalline hafnia", "design": {"dopant": "Yb", "codopant": null, "share": 50}, "added_cations_1e14_per_cm2": {"Yb": 7.26}, "method": "Learned potentials made this structure. NEP89 quenched the two films, and PET-MAD relaxed them, and then, with every mass set to 25 u, melted the middle of the stack at 5000 K, held it at 3200 K for 4.5 ps, cooled it to 1400 K in 9 ps and then to 100 K, and relaxed it. r²SCAN in VASP at 420 eV (PAW, Γ point, dipole correction) then relaxed it for up to 12 steps, towards 0.12 eV/Å. Atoms tagged 0 stayed where the potentials put them, and those tagged 2 moved as one body. A threshold shift is the vacuum step of a blank, which is the same stack with a layer of HfO₂, less this stack's. The learned potential is poor for open 4f shells, so it melted Lu in place of Yb, and only the DFT relaxation tells the two apart. There Yb is trivalent, with its 4f electrons held in the core, so their levels are left out of the gap. Our DFT code has no PAW file of Eu, Gd or Yb with 4f in the core, so VASP calculated these cells. The undoped ones are our DFT code's.", "check_against_measurements": "This method missed its check: for six elements, differences between mean shifts were 0.32 V off, where 0.25 was allowed and predicting no change gives 0.44. That supports a large change's direction, and not its size. The other quantities are unchecked. No measured shift was compared for Yb.", "limits": "There is no silicon channel, gate metal or fixed charge, and the layer was put at the interface by hand. The potentials have no explicit long-range electrostatics. PET-MAD's energies favour large dipoles more than r²SCAN's do, so it probably exaggerates differences between layers. The slab's free faces can set its gap. The melt's height is fixed by an assumed volume for each oxide, which the added thickness mostly repeats.", "note": "This is one small glass. Its step scatters from glass to glass by 0.6 to 1.2 V, depending on the layer, so only the mean of many is a prediction. A state's shares are of its weight inside VASP's PAW spheres, and another division would give other shares.", "zero_of_the_shifts": "The blank only adds HfO₂ to HfO₂, which should shift nothing, yet its vacuum step lies 0.26 ± 0.05 V from that of the stack with no layer, for an unknown cause. So the zero of these shifts is unsure by about that much, and those from the blank were mostly more negative than the measured ones.", "threshold_shift_of_all_cells_V": {"mean": -0.272, "standard_error": 0.088, "cells": 127, "mean_from_the_stack_with_no_layer": -0.004}, "r2SCAN": {"vacuum_step_hafnia_less_silica_eV": -1.067, "slab_gap_eV": 4.466, "highest_filled_state_shares": {"O": 0.9, "Si": 0.0, "Hf": 0.07, "Yb": 0.02}, "lowest_empty_state_shares": {"O": 0.13, "Si": 0.0, "Hf": 0.86, "Yb": 0.0}, "threshold_shift_V": 0.333, "largest_force_left_eV_per_angstrom": 0.39, "dopants": {"Yb": {"effective_coordination_number": 5.07, "oxygen_bond_angstrom": 2.208, "share_of_its_oxygens_on_Si": 0.64, "share_of_its_oxygens_on_Hf": 0.39}}, "Si_O_Si_bridges": 38, "oxygens_on_one_Si": 20, "O_O_bonds": 0}, "structure_from_the_learned_potentials": {"cell_angstrom": [10.5, 10.5, 29.0], "elements": "O O Si O O O O O O O Si O O O Si Si O O Si Si O O Si Si O O Si O Si Si O Si Si Si Si Si O Si Si O Si O Si O O O O O Si O O O O O O Si O O O O O O O Si O O Si O O O O O O Hf Hf Hf O O O Hf O O O O O Hf O O O Hf Hf Hf O O O Hf O O O O O Hf O O O O O O O Hf O O O O Hf O Hf O O Hf Hf O O O Hf O O O O O Hf O Hf Hf Hf Hf O Hf O O O Hf O Hf O O O O O Yb O O Yb Yb Yb O O Yb O O O Yb Yb Yb", "tags": "10100010110100101111011010000011100011111111101011110000100000100001011122112221211122111112122221211212212122121111121221112222222111121112222111111111111111111111", "positions_angstrom": [[8.274, 8.608, 10.133], [10.096, 2.97, 6.109], [1.462, 9.715, 11.302], [10.276, 7.886, 8.232], [8.275, 9.634, 7.589], [0.673, 5.413, 7.351], [8.291, 5.067, 10.362], [6.567, 9.819, 5.444], [1.201, 6.237, 9.76], [4.522, 4.74, 14.212], [7.968, 6.648, 6.458], [8.095, 3.738, 13.409], [10.433, 0.871, 7.654], [6.603, 4.826, 8.45], [7.076, 7.999, 11.169], [10.237, 1.318, 6.099], [3.829, 2.339, 13.826], [5.728, 4.464, 11.015], [7.972, 2.425, 12.401], [1.55, 4.946, 10.651], [8.426, 7.992, 5.602], [3.683, 2.105, 11.207], [5.54, 6.655, 16.808], [3.906, 7.888, 8.008], [3.985, 7.392, 12.181], [9.047, 0.356, 5.475], [1.273, 0.52, 8.485], [5.052, 3.951, 6.628], [8.095, 9.594, 5.976], [8.754, 8.41, 8.541], [7.356, 7.439, 12.668], [4.222, 8.562, 11.107], [3.174, 2.561, 9.762], [2.573, 0.771, 5.945], [4.541, 2.48, 7.079], [5.128, 10.182, 6.109], [3.174, 9.837, 11.523], [4.375, 3.338, 15.023], [9.925, 8.117, 15.264], [10.178, 6.842, 14.228], [6.689, 5.269, 10.037], [5.774, 9.136, 11.347], [10.189, 0.365, 13.619], [2.795, 4.144, 9.965], [2.149, 5.221, 12.134], [2.347, 10.496, 7.38], [8.83, 1.28, 13.308], [4.578, 6.407, 7.859], [9.294, 3.826, 10.112], [0.217, 4.072, 10.841], [6.368, 6.852, 10.262], [8.639, 2.566, 10.916], [7.896, 7.128, 8.027], [5.435, 1.147, 6.791], [3.135, 2.264, 6.283], [9.962, 4.317, 7.071], [6.485, 1.844, 12.407], [4.354, 2.448, 8.686], [2.32, 7.533, 7.769], [6.473, 6.124, 6.101], [8.878, 5.3, 6.348], [1.109, 0.936, 5.264], [3.993, 8.381, 9.534], [0.96, 6.769, 8.245], [9.624, 3.639, 8.518], [4.681, 8.892, 6.994], [5.628, 5.337, 7.252], [1.836, 1.875, 9.177], [3.78, 10.468, 5.185], [0.672, 8.404, 16.244], [0.5, 1.223, 14.674], [1.105, 10.011, 9.732], [5.845, 5.71, 21.804], [7.099, 2.208, 23.386], [8.9, 4.125, 17.94], [6.081, 1.987, 19.675], [8.568, 5.712, 21.991], [5.845, 2.208, 21.804], [5.807, 0.459, 23.76], [2.595, 8.688, 16.48], [5.806, 7.465, 23.76], [10.091, 5.785, 18.013], [2.115, 3.877, 20.045], [10.325, 7.44, 19.977], [0.553, 3.96, 23.752], [9.684, 7.46, 22.279], [5.119, 5.363, 17.75], [6.258, 6.54, 15.355], [4.858, 1.901, 18.136], [3.332, 0.337, 18.686], [8.798, 0.771, 18.134], [7.102, 9.207, 23.386], [2.366, 5.626, 18.295], [3.32, 2.211, 22.0], [5.848, 9.205, 21.802], [9.682, 3.96, 22.278], [0.553, 0.46, 23.753], [6.464, 7.471, 17.895], [8.569, 9.209, 21.992], [4.98, 4.004, 19.977], [0.44, 0.662, 18.078], [4.432, 7.463, 22.29], [9.818, 0.653, 20.196], [8.249, 7.458, 23.809], [2.994, 3.96, 23.812], [4.705, 7.468, 20.148], [5.806, 3.962, 23.761], [10.073, 3.854, 19.843], [8.247, 3.96, 23.804], [1.844, 9.209, 23.385], [7.764, 2.593, 18.766], [0.552, 7.46, 23.753], [7.721, 5.388, 18.952], [9.261, 9.236, 18.397], [5.973, 5.941, 19.669], [7.149, 0.234, 19.376], [0.926, 2.127, 19.773], [0.596, 5.704, 21.796], [8.687, 7.562, 16.166], [1.846, 5.708, 23.384], [7.101, 5.71, 23.385], [4.225, 7.483, 16.389], [7.616, 0.684, 16.498], [4.72, 0.376, 20.23], [9.683, 0.461, 22.28], [3.317, 9.213, 22.0], [2.993, 0.461, 23.815], [3.318, 5.712, 21.998], [0.592, 2.208, 21.798], [8.249, 0.459, 23.807], [4.434, 0.461, 22.291], [2.381, 2.214, 18.318], [8.661, 7.313, 18.369], [0.512, 9.46, 19.582], [5.976, 9.057, 19.624], [4.434, 3.963, 22.288], [1.973, 0.434, 20.223], [3.488, 3.999, 18.363], [5.785, 2.588, 15.506], [0.594, 9.205, 21.798], [8.566, 2.209, 21.991], [1.846, 2.21, 23.384], [2.992, 7.46, 23.813], [0.883, 5.531, 19.607], [9.72, 9.436, 14.282], [8.177, 4.514, 16.094], [5.168, 9.936, 14.408], [3.27, 3.396, 16.258], [0.616, 0.209, 12.271], [1.424, 1.776, 16.382], [2.967, 0.187, 16.516], [2.745, 8.167, 14.498], [5.472, 0.506, 16.289], [8.0, 2.54, 15.311], [8.082, 5.928, 14.375], [9.699, 2.487, 16.971], [2.201, 8.995, 18.528], [4.886, 7.835, 14.15], [7.417, 7.652, 20.048], [4.892, 9.666, 17.968], [1.095, 8.227, 11.662], [1.613, 7.024, 13.178], [4.748, 0.782, 12.694], [4.102, 4.076, 12.218]]}, "structure_after_r2SCAN": {"cell_angstrom": [10.5, 10.5, 29.0], "elements": "O O Si O O O O O O O Si O O O Si Si O O Si Si O O Si Si O O Si O Si Si O Si Si Si Si Si O Si Si O Si O Si O O O O O Si O O O O O O Si O O O O O O O Si O O Si O O O O O O Hf Hf Hf O O O Hf O O O O O Hf O O O Hf Hf Hf O O O Hf O O O O O Hf O O O O O O O Hf O O O O Hf O Hf O O Hf Hf O O O Hf O O O O O Hf O Hf Hf Hf Hf O Hf O O O Hf O Hf O O O O O Yb O O Yb Yb Yb O O Yb O O O Yb Yb Yb", "tags": "10100010110100101111011010000011100011111111101011110000100000100001011122112221211122111112122221211212212122121111121221112222222111121112222111111111111111111111", "positions_angstrom": [[8.337, 8.681, 10.112], [10.096, 2.97, 6.109], [1.609, 9.823, 11.29], [10.276, 7.886, 8.232], [8.275, 9.634, 7.589], [0.673, 5.413, 7.351], [8.384, 5.167, 10.315], [6.567, 9.819, 5.444], [1.186, 6.285, 9.777], [5.008, 4.972, 13.923], [7.968, 6.648, 6.458], [8.392, 3.827, 13.191], [10.433, 0.871, 7.654], [6.603, 4.826, 8.45], [7.141, 8.089, 11.098], [10.237, 1.318, 6.099], [4.157, 2.557, 13.803], [5.841, 4.505, 10.956], [8.055, 2.494, 12.263], [1.579, 5.0, 10.658], [8.426, 7.992, 5.602], [3.68, 2.211, 11.205], [6.075, 7.013, 16.573], [3.906, 7.888, 8.008], [4.133, 7.426, 12.071], [9.047, 0.356, 5.475], [1.273, 0.52, 8.485], [5.052, 3.951, 6.628], [8.095, 9.594, 5.976], [8.754, 8.41, 8.541], [7.438, 7.593, 12.608], [4.305, 8.639, 11.041], [3.16, 2.608, 9.743], [2.573, 0.771, 5.945], [4.541, 2.48, 7.079], [5.128, 10.182, 6.109], [3.313, 9.938, 11.446], [4.945, 3.62, 14.826], [10.372, 8.33, 15.12], [10.512, 7.044, 14.08], [6.776, 5.335, 9.994], [5.852, 9.213, 11.288], [10.377, 0.615, 13.504], [2.787, 4.202, 9.898], [2.232, 5.302, 12.111], [2.347, 10.496, 7.38], [8.936, 1.304, 13.077], [4.578, 6.407, 7.859], [9.348, 3.882, 10.089], [0.258, 4.106, 10.855], [6.442, 6.918, 10.226], [8.666, 2.589, 10.761], [7.896, 7.128, 8.027], [5.435, 1.147, 6.791], [3.135, 2.264, 6.283], [9.962, 4.317, 7.071], [6.555, 1.978, 12.25], [4.354, 2.448, 8.686], [2.32, 7.533, 7.769], [6.473, 6.124, 6.101], [8.878, 5.3, 6.348], [1.109, 0.936, 5.264], [4.034, 8.442, 9.493], [0.96, 6.769, 8.245], [9.624, 3.639, 8.518], [4.681, 8.892, 6.994], [5.628, 5.337, 7.252], [1.835, 1.885, 9.174], [3.78, 10.468, 5.185], [1.236, 8.557, 15.963], [0.4, 1.733, 14.57], [1.146, 10.016, 9.736], [6.491, 6.133, 21.436], [7.746, 2.631, 23.017], [9.5, 4.509, 17.701], [6.651, 2.386, 19.322], [9.214, 6.135, 21.622], [6.492, 2.632, 21.435], [6.454, 0.882, 23.392], [3.147, 9.009, 16.184], [6.452, 7.888, 23.392], [10.695, 6.154, 17.73], [2.695, 4.248, 19.677], [10.943, 7.837, 19.656], [1.199, 4.384, 23.384], [10.33, 7.884, 21.91], [5.688, 5.719, 17.496], [6.788, 6.791, 15.142], [5.412, 2.284, 17.801], [3.913, 0.743, 18.328], [9.416, 1.114, 17.895], [7.748, 9.63, 23.017], [2.986, 6.048, 17.99], [3.966, 2.634, 21.631], [6.494, 9.629, 21.434], [10.329, 4.384, 21.909], [1.2, 0.883, 23.384], [6.978, 7.859, 17.645], [9.216, 9.633, 21.623], [5.57, 4.382, 19.669], [1.062, 0.866, 17.677], [5.078, 7.886, 21.922], [10.437, 1.092, 19.828], [8.896, 7.882, 23.44], [3.641, 4.384, 23.444], [5.302, 7.886, 19.821], [6.453, 4.386, 23.392], [10.656, 4.287, 19.58], [8.893, 4.384, 23.436], [2.491, 9.632, 23.017], [8.324, 2.985, 18.434], [1.199, 7.883, 23.384], [8.297, 5.794, 18.617], [9.834, 9.612, 18.159], [6.566, 6.354, 19.359], [7.733, 0.631, 19.059], [1.492, 2.542, 19.393], [1.242, 6.128, 21.428], [9.157, 7.889, 16.081], [2.492, 6.131, 23.016], [7.748, 6.134, 23.017], [4.761, 7.81, 16.1], [8.267, 1.031, 16.236], [5.306, 0.78, 19.87], [10.329, 0.884, 21.911], [3.964, 9.636, 21.631], [3.64, 0.884, 23.446], [3.965, 6.135, 21.63], [1.239, 2.632, 21.429], [8.895, 0.882, 23.439], [5.08, 0.884, 21.923], [2.907, 2.586, 17.934], [9.267, 7.683, 18.143], [1.146, 9.85, 19.225], [6.565, 9.458, 19.279], [5.08, 4.386, 21.92], [2.562, 0.87, 19.846], [4.064, 4.378, 18.064], [6.364, 2.882, 15.226], [1.241, 9.629, 21.429], [9.212, 2.633, 21.623], [2.493, 2.633, 23.016], [3.638, 7.884, 23.445], [1.501, 5.944, 19.276], [10.112, 9.68, 14.21], [8.87, 4.761, 15.79], [5.624, 10.158, 14.208], [3.86, 3.829, 16.044], [0.923, 0.449, 12.255], [1.964, 2.076, 16.047], [3.462, 0.515, 16.165], [3.268, 8.523, 14.236], [6.137, 0.818, 15.961], [8.838, 2.756, 15.079], [8.486, 6.055, 14.119], [10.454, 2.877, 16.94], [2.828, 9.36, 18.23], [5.428, 8.043, 13.883], [7.991, 8.044, 19.753], [5.476, 10.063, 17.623], [1.245, 8.358, 11.734], [2.046, 7.198, 13.154], [4.86, 0.921, 12.594], [4.215, 4.208, 12.114]]}, "run_times": ["melt and quench of 2 cells with the learned potential PET-MAD, 64 runs (164 atoms): 2,050 to 5,884 s each on 4 vCPUs (AMD EPYC, Intel Xeon).", "r²SCAN relaxation in VASP, 128 runs (164 atoms): 921 to 14,231 s each on 16 vCPUs (AMD EPYC, Intel Xeon).", "HSE06 single point in VASP, 4 runs (164 atoms): 1,206 to 1,840 s each on 16 vCPUs (AMD EPYC)."]}